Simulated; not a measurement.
{"formula": "V3Ru4Si", "space_group": "R-3m", "property": "magnetic ground state among collinear orders", "method": {"name": "r²SCAN", "program": "dft", "known_error": "On metals of V to Ni other than oxides and halides in our tests, it told rightly whether a magnet has a net moment or is an antiferromagnet in 82 of 96, made strong magnets' net moments 14% too large on average, and gave moments to 13 of 22 that have no magnetic order. Its competing phases and elements may have used one too. Put on one zero, their energies agreed within 0.13 meV per atom in nine of ten, but about one magnetic run in fifty ended in another state."}, "notes": ["The moments are spins alone, and a site's is that within a sphere whose radius is about 0.4 of its atom's shortest bond.", "A label such as V1 counts that element's sites, in the structure's order.", "The polarisation is averaged over about 0.1 eV.", "Moments that are too large can reverse the polarisation's sign, as they do in iron.", "In our tests r²SCAN made most magnetic metals' net moments too large, a few by over half. A weak moment can be several times too large, and even a large one may not be real."], "caution": "Some of these results are doubtful; see the notes after them.", "structure": {"cell": {"a": 4.181, "c": 20.723}, "sites": [["V", "3a", 0, 0, 0], ["V", "6c", 0, 0, 0.2524], ["Ru", "6c", 0, 0, 0.1272], ["Ru", "6c", 0, 0, 0.3793], ["Si", "3b", 0, 0, 0.5]], "relaxed_in": "r²SCAN", "starting_structure": "a calculated one from the Alexandria database"}, "values": {"magnetic_order": "ferromagnetic", "kind_of_order_is_decided_in_this_method": true, "net_moment_μB_per_formula_unit": 1.69, "magnetisation_T": 0.19, "site_moments_μB": {"V1": 0.91, "V2": 0.37, "Ru1": -0.07}, "spin_polarisation_at_fermi_level_percent": 56, "list_of_orders": [{"order": "parallel spins", "energy_meV_per_magnetic_atom": 0}, {"order": "spins opposed in none of the V1–V1 pairs at 4.18 Å, all of the V2–V2 pairs at 4.30 Å and all of the V1–V1 pairs at 7.32 Å", "energy_meV_per_magnetic_atom": 14.1}, {"order": "spins opposed in 1/3 of the V1–V1 pairs at 4.18 Å, all of the V2–V2 pairs at 4.30 Å and 2/3 of the V1–V1 pairs at 7.32 Å (0.4 to 1.0 μB on only 2/3 of the V)", "energy_meV_per_magnetic_atom": 40}]}, "ground_state": {"method": "r²SCAN", "program": "dft", "energy_above_hull_meV_per_atom": 0}, "notes_on_the_results": {"notes": ["By their coarse meshes of k-points, the list's energies can be several meV off.", "This is the lowest state found from 11 collinear starts. The list's distances and energies, per magnetic atom, are from rougher runs with fewer k-points, on the structure relaxed from parallel spins. With the two compared states relaxed and with the full k-points, the best other state lies 12.7 meV per magnetic atom higher. The list leaves out further states, from +41 up. The atoms that count as magnetic here are 1/3 of the V."]}}